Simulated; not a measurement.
{"formula": "C20H14N2O8", "space_group": "P-1", "property": "point defect", "of": {"defect": "Cl on O's site", "site": ["O", "2i", 0.005, 0.8409, 0.1117]}, "method": {"name": "r²SCAN+rVV10 supercell at one k-point, searched from several starting structures in PBEsol, relaxed in VASP, given its energies by single points in our DFT code, corrected for its size, and set against HSE06's band edges", "program": "VASP 6.6.1 for the supercells' structures, with our DFT code for their energies, our DFT code for the band edges and the permittivity, and pydefect 0.10.1 for the correction", "known_error": "Twenty donors' levels were 0.15 eV from measured ones on average, but the seven deeper than 0.1 eV were 0.4 off and the worst 1.4; formation energies were 0.5 eV off for Schottky and Frenkel pairs, nearly all in halides, and a like calculation of neutral oxygen vacancies was 0.8 eV off. All those tests but the oxygen vacancies' had VASP's energies for the supercells, and not our DFT code's. The cells weren't relaxed again in our DFT code, which would usually change the energies only slightly."}, "notes": ["Only the nearest neighbours are listed, so longer bonds may be left out."], "caution": "Some of these results are doubtful; see the notes after them.", "values": {"host_band_gap_eV": 2.29, "stable_charges": [1, 0], "further_charges_may_be_stable": true, "transition_levels": [{"charges": "+1/0", "above_valence_band_eV": null, "below_conduction_band_eV": null}], "formation_energy_with_fermi_level_at_valence_band_top_eV": {"+1": -0.13, "0": null}, "formation_energy_with_fermi_level_in_mid_gap_eV": null, "growth_for_these_energies": {"chemical_potentials_from_elements_at_0_K_eV": {"Cl": -1.38, "O": -2.08}, "in_equilibrium_with": ["the phases into which the crystal would decompose, in its place", "elemental C", "solid H₂O from the Materials Project", "solid NH₄HCO₃ from the Materials Project", "solid CO₂ from the Materials Project", "solid NH₄Cl from the Materials Project"]}}, "structure": {"cell": {"a": 3.629, "b": 10.012, "c": 12.196, "alpha": 67.95, "beta": 83.53, "gamma": 84.18}, "sites": [["C", "2i", 0.034, 0.2123, 0.2861], ["C", "2i", 0.0462, 0.659, 0.321], ["C", "2i", 0.0966, 0.9774, 0.4589], ["C", "2i", 0.1134, 0.7295, 0.1888], ["C", "2i", 0.1142, 0.29, 0.1677], ["C", "2i", 0.1684, 0.0673, 0.3347], ["C", "2i", 0.2879, 0.5373, 0.3171], ["C", "2i", 0.3677, 0.6018, 0.1907], ["C", "2i", 0.3788, 0.0071, 0.2588], ["C", "2i", 0.4502, 0.0898, 0.1403], ["H", "2i", 0.015, 0.4016, 0.1253], ["H", "2i", 0.1345, 0.7344, 0.6615], ["H", "2i", 0.2092, 0.8664, 0.4832], ["H", "2i", 0.2754, 0.3869, 0.4774], ["H", "2i", 0.3796, 0.2961, 0.0092], ["H", "2i", 0.3846, 0.9501, 0.9219], ["H", "2i", 0.4926, 0.8962, 0.2929], ["O", "2i", 0.005, 0.8409, 0.1117], ["O", "2i", 0.1418, 0.3043, 0.6015], ["O", "2i", 0.4095, 0.4147, 0.3936], ["O", "2i", 0.4344, 0.4323, 0.8861], ["N", "2i", 0.3186, 0.2281, 0.0985]], "relaxed_in": "r²SCAN+rVV10", "starting_structure": "a measured one from the Crystallography Open Database"}, "ground_state": {"method": "r²SCAN+rVV10", "program": "our DFT code", "energy_above_hull_meV_per_atom": 295, "magnetic_order": "none"}, "notes_on_the_results": {"notes": ["Charges from +1 to −1 were calculated, in a supercell of 132 atoms whose images lie 10.9 Å apart. There, at one mean-value k-point, away from Γ, VASP relaxed eleven defect structures with PBEsol, and then, with r²SCAN+rVV10, the best at each charge that the defect held. A relaxation stops, often at its first step in the second functional, once it is predicted to gain under 4 meV more in the first or 8 meV in the second, and that gain is counted. One that runs out of steps may have up to 50 meV left. The size correction (after Kumagai and Oba) uses a static permittivity of 3.3 to 8.5 by axis. Of three sites it is on the one that is lowest at a charge of +1, by 0.73 and 0.81 eV in PBEsol. Its other charges were started only there, and on another site its levels may differ. Of the four sites that O has, only three were calculated.", "Aligned by the mean electrostatic potential, HSE06's valence-band top lies 0.76 eV below r²SCAN+rVV10's, and its conduction-band bottom 0.34 eV above r²SCAN+rVV10's, whose gap is 1.18 eV with the supercell's settings. Unless it is said below, a deep level stays put while those edges move, so its depth changes by that edge's shift.", "The formation energies and levels are from single points in our DFT code with r²SCAN+rVV10, at the same k-point, on the structures that VASP relaxed: the perfect cell's and the defect's at a charge of +1. The elements' energies are our DFT code's too, as the chemical potentials are. The structures, the spins, the orbitals that decide which states count and the band masses are VASP's. So are r²SCAN's own gap and band edges above.", "The level (+1/0) isn't settled: at a charge of 0, the search for a trapped electron found only one that is spread over many atoms, whose depth this method can't give. It isn't known whether the defect can turn negative.", "At a charge of +1, it has 1 C at 1.66 Å, where O had 1 C at 1.22 Å, and lies 0.3 Å off the site.", "By these energies the crystal can't form from H₂, N₂ and O₂ at 1000 K and 1 bar (−0.71 eV for H, −1.03 eV for N and −1.10 eV for O), so, of the growths that its competing phases allow, the one that needs the least of those gases is taken, whether or not it is the best. These energies put the crystal 295 meV per atom above its competing phases of other formulas, so it is taken as level with them, which narrows the chemical potentials' range or fixes them.", "At a charge of −1 the extra electrons spread widely from each of the search's usual starting structures that settled in PBEsol, whose conduction band lies too low. A DX centre isn't ruled out.", "These numbers aren't settled, and are only for information. With the Fermi level at the valence-band top, the formation energy came out at 1.91 eV or less at a charge of 0. A bound isn't a run's energy, but that of the next charge with a weakly bound carrier added.", "With the Fermi level less than 0.13 eV above the valence-band top its energy is below zero, so it would form until it had pushed the Fermi level back. No growth is in equilibrium with so unstable a crystal. Its own atoms' chemical potentials are on average 0.30 eV higher than those that are used, and one element's may be many times that, which would shift the formation energies, but not the levels. The supercell's shape and volume were held, and the strain around this Cl reaches its images, so the formation energies may be too high or too low.", "At one or more charges, the potentials at the distant atoms, on which the correction for the supercell's size is aligned, disagree among themselves. So that correction is unusually uncertain there, and the values that it's likeliest to spoil aren't given.", "The remaining notes are on the crystal's structure and ground state.", "Its volume ends 6% smaller than in the measured structure from which it began. The calculation leaves out thermal and zero-point expansion.", "In our tests on crystals of molecules, so narrow a gap in r²SCAN+rVV10 was typically 25 to 40% narrower than HSE06's, which may itself be too narrow."]}, "run_times": {"this_property": ["Our DFT code, r²SCAN single point, 2 runs (44 atoms): 5 s (32 k-points) and 15 s (108 k-points) on 16 vCPUs (AMD EPYC).", "Our DFT code, r²SCAN single point with band energies, 3 runs (44 atoms): from 5 s (48 k-points, bands at 4 k-points) to 20 s (32 k-points, bands at 106 k-points) on 16 vCPUs (AMD EPYC), summing to 37 s.", "Our DFT code, HSE06 single point with band energies (44 atoms, 48 k-points, bands at 2 k-points): 3.6 min on 32 vCPUs (Intel Xeon).", "Our DFT code, r²SCAN DFPT Γ-point phonons, permittivity and Born charges with their ground state (44 atoms, 60 k-points, further k-points of its own for the field's response): 96 s on 16 vCPUs (AMD EPYC).", "pydefect, finite-size charge corrections, 10 runs: 2 to 3 s each on 4 vCPUs, summing to 26 s.", "Our DFT code, r²SCAN+rVV10 single point, 2 runs (132 atoms, 1 k-point): 41 s (charged cell) and 42 s on 4 vCPUs (Intel Xeon).", "Our DFT code, r²SCAN+rVV10 single point with band energies (44 atoms, 48 k-points, bands at 4 k-points): 75 s on 4 vCPUs (Intel Xeon).", "Its runs, timed or not, include those on the perfect crystal, and any on an element, but not those behind its hull of competing phases."]}}